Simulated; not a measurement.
{"formula": "Sc3NiGa3Ge2", "space_group": "P-62m", "property": "relaxed structure and formation energy", "method": {"name": "r²SCAN", "program": "dft", "known_error": "On alloys and other crystals with few anions or none in our tests, it missed measured formation enthalpies by 0.05 eV per atom and volumes by 1.5% on average. Its competing phases and elements may have used any of our builds. Put on one zero, their energies agreed within 0.13 meV per atom in nine of ten, but about one magnetic run in fifty ended in another state."}, "notes": ["A learned potential took the relaxation's first steps, and DFT finished it. No distortion of lower symmetry was looked for, except any that an order of spins or orbitals brings, so the crystal may be unstable against one.", "The hull is built from a list of measured and predicted phases of these elements, in the same method. Most of those were relaxed by a learned potential and then loosely by DFT, which in a few left the potential's cell as it was.", "In our tests the cohesive energies of 22 transition metals missed by 0.4 eV per atom on average, and a compound carries its elements' errors in proportion.", "The states at the Fermi level are averaged over about 0.1 eV.", "Our list of phases has no other structure of this formula, so none was compared."], "structure": {"cell": {"a": 6.647, "c": 3.943}, "sites": [["Sc", "3f", 0.402, 0, 0], ["Ni", "1a", 0, 0, 0], ["Ga", "3g", 0.7656, 0, 0.5], ["Ge", "2d", "1/3", "2/3", 0.5]], "relaxed_in": "r²SCAN", "before_relaxation": {"source": "a calculated one from the Alexandria database", "space_group": "P-62m", "cell": {"a": 6.727, "c": 3.953}, "sites": [["Sc", "3f", 0.4019, 0, 0], ["Ni", "1a", 0, 0, 0], ["Ga", "3g", 0.765, 0, 0.5], ["Ge", "2d", "1/3", "2/3", 0.5]]}}, "values": {"formation_energy_eV_per_atom": -0.724, "energy_above_hull_meV_per_atom": 0, "cohesive_energy_eV_per_atom": 4.39, "band_gap_eV": 0.0, "states_at_fermi_level_per_eV_per_atom": 0.48, "unenhanced_sommerfeld_coefficient_mJ_per_K2_per_mol_of_atoms": 1.13, "density_g_per_cm3": 6.03, "volume_Å3_per_atom": 16.76, "magnetic_order": "none", "dimensions_of_bonding": 3, "is_polar": false, "nearest_neighbours_Å": {"Ni–Ga": 2.51, "Ga–Ge": 2.61, "Sc–Ni": 2.67}, "neighbours": {"Sc": "1 Ni at 2.67 Å, 4 Ge at 2.83 Å, 6 Ga (4 at 3.05 and 2 at 3.12 Å) and 4 Sc at 3.51 Å", "Ni": "6 Ga at 2.51 Å and 3 Sc at 2.67 Å", "Ga": "2 Ni at 2.51 Å, 2 Ge at 2.61 Å, 2 Ga at 2.70 Å and 6 Sc (4 at 3.05 and 2 at 3.12 Å)", "Ge": "3 Ga at 2.61 Å and 6 Sc at 2.83 Å"}, "shortest_distances_of_other_pairs_Å": {"Ge–Ge": 3.84, "Ni–Ni": 3.94}, "lowest_mixture_of_other_formulas": [{"formula": "ScGe", "space_group": "Cmcm", "share_of_atoms": 0.444, "formation_energy_eV_per_atom": -0.895, "structure_is_from": "the Materials Project"}, {"formula": "Sc3NiGa5", "space_group": "P-62m", "share_of_atoms": 0.286, "formation_energy_eV_per_atom": -0.721, "structure_is_by_analogy": true}, {"formula": "Ni2Ga3", "space_group": "P-3m1", "share_of_atoms": 0.159, "formation_energy_eV_per_atom": -0.426, "structure_is_from": "the Materials Project"}, {"formula": "ScNiGa5", "space_group": "P4/mmm", "share_of_atoms": 0.111, "formation_energy_eV_per_atom": -0.466, "structure_is_from": "the Materials Project"}], "energy_above_that_mixture_meV_per_atom": -1}, "notes_on_the_results": {"notes": ["The formation energy is relative to hcp Sc (ferromagnetic in r²SCAN, unlike the real metal; the moments lower that metal by about 40 meV per Sc atom), ferromagnetic fcc Ni, α-Ga and diamond Ge.", "The relaxed crystal is itself among the listed phases, one from Alexandria.", "No lower state came from starting with parallel or opposed spins. The first, coarse run had moments, which died in the relaxation."]}, "run_times": {"relaxation_and_ground_state": ["The learned potential PET-OMat, first guess at the structure, which DFT may not use (9 atoms): 10 s on 4 vCPUs (AMD EPYC).", "r²SCAN single point, 10 runs: from 9 s (9 atoms, 243 k-points, light settings) to 40 s (18 atoms, 135 k-points, spin-polarised, light settings) on 4 vCPUs (AMD EPYC), summing to 3.0 min.", "r²SCAN single point, 2 runs (18 atoms, spin-polarised, light settings): 23 s (180 k-points) and 27 s (162 k-points) on 16 vCPUs (AMD EPYC).", "r²SCAN relaxation, 2 runs (9 atoms, 360 k-points, spin-polarised, 5 steps): 18 to 20 s each on 16 vCPUs (AMD EPYC).", "r²SCAN single point with band energies (9 atoms, 360 k-points, bands at 144 k-points): 11 s on 16 vCPUs (AMD EPYC).", "Together these used 39 vCPU-minutes."]}}